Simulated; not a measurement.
{"step": "CHCHCCHCH* → CHCHCCHC* + H*", "face": "HfSi(210)", "about": "Part of a network of reactions for the thermal atomic layer deposition of HfSi on itself. The slab was cut from the crystal at rev-vdW-DF2's lattice (a = 6.878, b = 3.778, c = 5.234 Å), and is 6.0 Å thick, with its lowest 42% of atoms held and Si outermost. In rev-vdW-DF2 it had the lowest surface energy of 39 endings of 9 low-index faces that aren't polar, each in its smallest cell, at chemical potentials midway between those of the film's equilibria with its two neighbouring solids. In rev-vdW-DF2's tests of this slab with Cl, CO and an adatom, a finer k-mesh than the energies' moved an energy of adsorption by up to 0.004 eV (0.2%), a wider cell (where the site was the same) by 0.009 eV (0.5%), and more held layers by 0.07 eV (4.1%), where the percentages are of those energies' mean size.", "method": "Plane-wave PAW DFT in our DFT code. rev-vdW-DF2 made the structures and vibrations, from starts that learned potentials proposed, and r²SCAN+rVV10, optB88-vdW and RPBE are single points on those structures. optB88-vdW is close kin to rev-vdW-DF2, so their agreement shows little, and RPBE has no dispersion, so it binds large fragments too weakly. A star marks what is adsorbed. Each fragment is alone in its cell on a clean face, where a film that grows is crowded and rough. Energies are electronic, with no zero-point energy unless they say so. The slab is Hf24Si24, with its lowest 20 atoms held, in a cell of 1.07 nm² by 22.5 Å, with a dipole correction. Its k-mesh is 2×2 shifted for structures and 3×3 for energies, which are extrapolated from a Gaussian smearing of 0.2 eV. Each energy had a search for lower electronic states. rev-vdW-DF2's also tested for a magnet, and the other methods have spin only where it found one. Wavenumbers are with the slab held still, so by the reduced mass the stretch of a bond to one of its atoms is too low, by up to about half where that atom is much the lighter. Reactants and products are each at their lowest found, and apart, from runs that aren't among those timed here. Atoms count as bonded within 1.22 times the sum of their covalent radii plus 0.1 Å, and hollows of different stacking aren't told apart.", "search": "The learned potential PET-MAD began 18 scans and 40 guesses with the bonds half made, and refined the lowest, which it also tried at 24 other places. Another learned potential climbed from 32 copies of the lowest tops. DFT tried 3 of the lowest paths, and a lower one may exist. Moves between sites and conformers are taken to be faster than the step. One calculator jumped between all these structures, which is the likely cause of any warning on its trajectory's energy.", "known_errors": ["Against 15 barriers of small molecules on Ru, Rh, Ir and NiAl, derived from measurements (three are those of functionals that match molecular beams, one of them RPBE), the mean absolute error was 0.41 eV (46% of the mean size) in rev-vdW-DF2, 0.50 (55%) in r²SCAN+rVV10, 0.35 (39%) in optB88-vdW and 0.16 (18%) in RPBE. On average rev-vdW-DF2 put the 7 from the gas 0.56 eV (77%) too low, the 5 splittings on the surface 0.29 eV (31%) too low and the 3 recombinations 0.28 eV (22%) too high. In rev-vdW-DF2, 29 differences between them of over 0.2 eV (0.87 on average) were 58% off, and 86% had the right sign. So rev-vdW-DF2 missed our pass mark (0.2 eV and 25%, with differences under 50% off and 85% right in sign). RPBE met it. Trends between faces are barely tested. No measured case had a halogen, a precursor or a large ligand, or was on Mo or a silicide.", "A random 162 steps were searched again on PET-MAD alone, about three times as hard and from another seed. In rev-vdW-DF2 its top was over 0.1 eV lower (about 14% of a typical barrier) in 24, and that much higher in 11. Only 10 of the lower ones were converged saddles that lead to the products, and those were at most 0.5 eV lower.", "As a test of the program alone, VASP made r²SCAN+rVV10 single points on the same structures for 1099 steps of smaller fragments without spin. Its barriers differed from our DFT code's by a mean 0.004 eV (0.6% of their mean size), and by at most 0.03."], "outcome": "The top is a saddle that was converged on DFT's forces, with a negative curvature along its mode. DFT relaxations from its two sides gave the structures before and after it. Those could stop at 0.05 eV/Å, so either may be a shelf and no true minimum.", "top_above_the_reactants_eV": {"rev-vdW-DF2": 0.97, "r²SCAN+rVV10": 1.02, "optB88-vdW": 1.04, "RPBE": 1.05, "range": "0.08 eV, 8% of their mean size (0.07 eV without RPBE)"}, "reaction_energy_eV": {"rev-vdW-DF2": 0.15, "r²SCAN+rVV10": 0.18, "optB88-vdW": 0.18, "RPBE": 0.18, "range": "0.03 eV, 17% of their mean size (0.03 eV without RPBE)", "signs": "agree"}, "rates": {"about": "By transition-state theory, at kT/h over the highest in free energy of the top and the two sides, with no tunnelling, diffusion or count of equivalent paths. Where two fragments meet, a constant is per site, and is to be multiplied by both coverages. The adsorbate's atoms vibrate harmonically on a rigid slab, with imaginary modes and those under 50 cm⁻¹ raised to that, which understates the entropy of what is loosely bound.", "°C": [200, 300, 400], "forward": {"rev-vdW-DF2_zero_point_change_to_the_top_eV": -0.15, "rev-vdW-DF2_prefactor_over_the_top_at_300_°C_per_s": "6.1e+12", "log10_rate_constant_per_s": {"rev-vdW-DF2": [3.9, 5.5, 6.7], "r²SCAN+rVV10": [3.4, 5.1, 6.3], "optB88-vdW": [3.2, 5.0, 6.2], "RPBE": [3.1, 4.8, 6.0], "range": [0.8, 0.7, 0.7], "range_without_RPBE": [0.7, 0.5, 0.5]}}, "backward": {"rev-vdW-DF2_zero_point_change_to_the_top_eV": -0.05, "rev-vdW-DF2_prefactor_over_the_top_at_300_°C_per_s": "1.1e+13", "log10_rate_constant_per_s": {"rev-vdW-DF2": [4.7, 6.2, 7.3], "r²SCAN+rVV10": [4.5, 6.0, 7.1], "optB88-vdW": [4.3, 5.9, 7.0], "RPBE": [4.2, 5.8, 6.9], "range": [0.5, 0.4, 0.4], "range_without_RPBE": [0.4, 0.3, 0.3]}}}, "in_rev-vdW-DF2": {"apart": {"CHCHCCHCH*": "C to 2 Hf (×2); C to 1 Hf (×2); C to 2 Hf and 1 Si", "CHCHCCHC*": "C to 2 Hf and 1 Si (×2); C to 1 Hf (×2); C to 2 Hf", "H*": "H to 2 Hf"}, "along_the_path": {"before": {"eV_against_the_top_on_the_structures_mesh": -0.96, "parting_C1–H2_Å": 1.13, "bonded": "C to 2 Hf (×2); H to 1 Hf; C to 1 Hf (×2); C to 2 Hf and 1 Si"}, "top": {"eV_against_the_top_on_the_structures_mesh": 0.0, "parting_C1–H2_Å": 1.68, "bonded": "C to 2 Hf and 1 Si (×2); H to 1 Hf and 1 Si; C to 1 Hf (×2); C to 2 Hf"}, "after": {"eV_against_the_top_on_the_structures_mesh": -0.51, "parting_C1–H2_Å": 3.21, "bonded": "C to 2 Hf and 1 Si (×2); H to 2 Hf; C to 1 Hf (×2); C to 2 Hf"}}, "at_the_top": {"bonds_to_the_slab_Å": {"C1–Hf(s)": [2.09, 2.44], "C1–Si(s)": [2.17], "H2–Si(s)": [1.75], "H2–Hf(s)": [2.02], "C3–Hf(s)": [2.58], "C5–Hf(s)": [2.29, 2.45], "C6–Hf(s)": [2.45], "C8–Si(s)": [1.91], "C8–Hf(s)": [2.44, 2.46]}, "own_bonds_Å": {"C1–C3": 1.39, "C3–H4": 1.1, "C3–C5": 1.41, "C5–C6": 1.4, "C6–H7": 1.1, "C6–C8": 1.43, "C8–H9": 1.11}, "bader_charge_e": -2.91, "bader_charges_e": {"C1": -0.93, "H2": -0.32, "C3": -0.08, "H4": 0.05, "C5": -0.56, "C6": -0.1, "H7": 0.06, "C8": -1.05, "H9": 0.03}, "work_function_eV": {"clean": 4.4, "with_it": 4.01}, "d_band_centre_of_the_bonded_atoms_when_clean_eV": 1.42, "largest_move_of_a_slab_atom_Å": 0.27, "wavenumbers_cm-1": "787i 186 226 270 310 333 375 404 419 473 595 648 671 690 806 819 973 1084 1172 1194 1236 1262 1377 1489 2897 2984 3027", "structure_Å": "C1 0.00 0.00 0.83; H2 0.34 1.64 0.99; C3 0.93 -0.62 1.66; H4 1.18 -0.19 2.64; C5 1.62 -1.75 1.18; C6 2.23 -2.86 1.79; H7 1.89 -3.27 2.75; C8 3.29 -3.44 1.02; H9 3.88 -4.25 1.50; Si(s) -0.56 -1.30 -0.82; Hf(s) 1.90 -0.19 -0.69; Hf(s) -1.08 1.30 -0.41; Si(s) 1.20 2.77 -0.03; Hf(s) 1.30 -3.37 -0.42; Hf(s) 4.23 -4.68 -0.87; Si(s) 3.81 -1.97 -0.06"}}, "run_times": ["a search for a fragment's poses with the learned potential PET-MAD (57 atoms): 331 s on 16 vCPUs (AMD EPYC).", "a search for a step's saddles with the learned potential PET-MAD (57 atoms): 851 s on 16 vCPUs (Intel Xeon).", "rev-vdW-DF2 search for a saddle and its ends in our DFT code, with the learned potential PET-MAD choosing the steps (57 atoms): 497 s on 16 vCPUs (AMD EPYC).", "rev-vdW-DF2 relaxation of a slab in our DFT code (48 atoms): 69 s on 16 vCPUs (Intel Xeon).", "rev-vdW-DF2 single point on a slab in our DFT code, with a search for lower electronic states, 3 runs (48 to 57 atoms): 25 to 352 s each on 16 vCPUs (AMD EPYC, Intel Xeon).", "r²SCAN+rVV10 single point on a slab in our DFT code, with a search for lower electronic states, 2 runs (48 to 57 atoms): 90 to 325 s each on 16 vCPUs (AMD EPYC, Intel Xeon).", "optB88-vdW single point on a slab in our DFT code, with a search for lower electronic states, 2 runs (48 to 57 atoms): 50 s each on 16 vCPUs (AMD EPYC).", "RPBE single point on a slab in our DFT code, with a search for lower electronic states, 2 runs (48 to 57 atoms): 24 to 35 s each on 16 vCPUs (AMD EPYC, Intel Xeon).", "searches for saddles and their ends with a learned potential, and not DFT (57 atoms): 19 s on one shared H100.", "rev-vdW-DF2 force constants of an adsorbate by finite differences in our DFT code, 2 runs (57 atoms): 269 to 386 s each on 16 vCPUs (AMD EPYC, Intel Xeon)."]}